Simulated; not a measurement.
{"formula": "La2Au3Sb", "space_group": "Pmm2", "property": "orbital make-up of the electronic states", "method": {"name": "r²SCAN, with Löwdin's projections of the states", "program": "our DFT code", "known_error": "In our tests on 61 crystals, our DFT code and VASP agreed within 0.05 eV on a centre and 1 point on a share nine times in ten, but another choice of orbitals often changes a share by 10 to 60% of itself, and typically moves a centre by 0.1 eV, or by 0.3 for an early metal's d and 0.7 for a metal's p."}, "notes": ["Our DFT code projects the states on free atoms' orbitals, made orthogonal by Löwdin's method, and our own script averages over energy, so counts and shares are approximate.", "A shell's centre is the mean energy of the middle 80% of its filled states, over all its element's atoms, and its marks are the means around their 10% and 90% points. Its count includes its share of the bonds, so a formally empty shell has one too.", "Energies are from the Fermi level, and states are counted down to −12 eV, or −17 for La 5d, Sb 5s and Sb 5p. A shell may have gaps between its marks, so its centre is a mean and needn't be a level. Weight in a distant band can pull a mark far out, and the centre too.", "Densities of states are of both spins, and are converged to about 5%, except beside narrow peaks and in dips. Those at the Fermi level are averaged over about 0.1 eV, so beside a steep edge they take in its tail.", "The rest of the states lies in shells that aren't named, such as most elements' outer s, or in no orbital, as between the atoms. Most metals' empty p shells aren't projected on, so their neighbours' counts and shares take in part of that weight.", "The d shell of La is wide enough to take in part of the neighbours' states, so its weight in the filled states and at the Fermi level can be too high.", "The f shell of La is empty in the free atom, so its count is mixed in from other states, and its weight in the filled states and at the Fermi level depends much on the projection.", "These states are calculated without spin–orbit coupling, which would split Au 5d and Sb 5p."], "values": {"filled_shells": {"La 5d": {"electrons_per_atom": 2.1, "centre_eV": -2.78, "lower_mark_eV": -6.6, "upper_mark_eV": -0.4}, "La 4f": {"electrons_per_atom": 0.2, "centre_eV": -2.04, "lower_mark_eV": -5.4, "upper_mark_eV": -0.3}, "Au 5d": {"electrons_per_atom": 9.6, "centre_eV": -4.87, "lower_mark_eV": -6.1, "upper_mark_eV": -3.4}, "Sb 5s": {"electrons_per_atom": 1.6, "centre_eV": -9.76, "lower_mark_eV": -10.6, "upper_mark_eV": -4.2}, "Sb 5p": {"electrons_per_atom": 3.8, "centre_eV": -2.98, "lower_mark_eV": -6.0, "upper_mark_eV": -0.7}}, "states_at_the_fermi_level_per_eV_per_atom": 0.45, "mean_states_per_eV_per_atom_in_ranges_from_the_fermi_level": {"−1.5 to 0 eV": 0.46, "−0.3 to 0 eV": 0.36, "0 to 0.3 eV": 0.51, "0 to 1.5 eV": 0.72}, "shares_at_the_fermi_level_percent": {"La 5d": 56, "La 4f": 6, "Sb 5p": 6, "Au 5d": 5, "Sb 5s": 1, "the rest": 27}, "states_at_the_fermi_level_per_eV_per_atom_of_its_element": {"La 5d": 0.75, "La 4f": 0.085, "Au 5d": 0.043, "Sb 5s": 0.02, "Sb 5p": 0.15}}, "structure": {"cell": {"a": 3.999, "b": 4.605, "c": 8.398}, "sites": [["La", "1a", 0, 0, 0], ["La", "1b", 0, 0.5, 0.4807], ["Au", "1c", 0.5, 0, 0.3262], ["Au", "1c", 0.5, 0, 0.6497], ["Au", "1d", 0.5, 0.5, 0.1552], ["Sb", "1d", 0.5, 0.5, 0.8247]], "relaxed_in": "r²SCAN", "starting_structure": "a calculated one from the Materials Project"}, "ground_state": {"method": "r²SCAN", "program": "our DFT code", "energy_above_hull_meV_per_atom": 65, "magnetic_order": "none"}, "notes_on_the_results": {"notes": ["Within 1.5 eV of the Fermi level the density of states, per eV and atom and averaged over about 0.1 eV, is highest (1.98) at the upper end of that range. Within 1.5 eV of the Fermi level it is lowest (0.35) at −0.15 eV.", "The remaining notes are on the crystal's structure and ground state.", "Another structure of this formula, one from Alexandria in space group Fmmm, lies 29 meV per atom below the crystal."]}, "run_times": {"this_property": ["Our DFT code, r²SCAN single point with density of states (6 atoms, 360 k-points, 1,904-point k-mesh for the density of states): 32 s on 16 vCPUs (AMD EPYC)."]}}